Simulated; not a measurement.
{"title": "Y dissolved in Ru", "series": ["Guests in Ru, on the host's site", "Y in elemental metals, on the host's site"], "method": "Plane-wave PAW DFT in our DFT code, in a neutral periodic cell of the ideal crystal, of fixed size, at 0 K, with no zero-point energy or spin–orbit coupling. The learned potential PET-OMat-S 1.0 proposed starting structures, and gives none of the values. r²SCAN relaxed them with quicker settings: a 3×3×2 k-mesh, a smearing of 0.2 eV, coarser grids, larger cores for a host's late metals, and plane waves that fade out around 390 eV. r²SCAN's energies are single points at those structures, on a 6×6×5 mesh (interpolated from a coarser one) with that cutoff at 450 eV and a search for lower electronic and magnetic states, and are extrapolated from a smearing of 0.1 eV to none. PBEsol, RPBE and optB86b-vdW gave single points on the coarse mesh, with spin only where r²SCAN has moments and with those structures stretched to each one's own lattice, and take r²SCAN's correction for the mesh.", "definitions": "A solution energy is that of putting one guest atom in the crystal, and is positive where that costs energy. The guest comes from hexagonal close-packed Y. A removed host atom joins the host. A relaxation volume is by how much the defect would swell the crystal at a fixed shape (which the bulk modulus also assumes), from the cell's pressure. The strain energy is roughly what that swelling would take off the solution energy, and hasn't been taken off. A route's highest saddle includes the making of any vacancy, and so is its activation energy in equilibrium, along its easiest direction. Routes and sites that aren't listed aren't compared, and may be lower.", "known_errors": "These solution energies haven't been checked against measurements. In metals, solutes' activation energies by vacancies were on average 6% off the measured ones, and their differences 74%. That misses our mark for the differences. In tests, a final mesh 1.6 times as dense moved 9 solution energies by 0.03 eV on average (0.9% of their size, and 0.06 eV at most). Cells of twice the size moved 15 solution energies by 0.05 eV on average (1.4% of their size, and 0.19 eV at most). VASP in our DFT code's place moved 9 solution energies by 0.01 eV on average (0.3% of their size, and 0.03 eV at most).", "host": {"name": "Ru", "structure": "hexagonal close-packed", "space_group": "P6_3/mmc (194)", "r²SCAN lattice constants, Å": [2.704, 2.704, 4.263], "r²SCAN bulk modulus, GPa": 338, "supercell": "96 sites, at least 10.82 Å from their images"}, "sites": {"on the Ru site": {"solution energy, eV": {"r²SCAN": 1.31, "PBEsol": 1.4, "RPBE": 1.3, "optB86b-vdW": 1.2}, "agreement": "r²SCAN, PBEsol, RPBE and optB86b-vdW put it from 1.20 to 1.40 eV, a spread of 15% of r²SCAN's value.", "in r²SCAN": {"guest's nearest atoms' distances, Å": {"Ru": [2.74, 2.74, 2.74, 2.74, 2.74, 2.74, 2.79, 2.79, 2.79, 2.79, 2.79, 2.79]}, "guest's Bader charge, e": 1.47, "guest's Bader volume, Å³": 11.5, "guest's moment, μB": 0.0, "relaxation volume, Å³": 9.8, "those distances in the perfect crystal, Å": {"Ru": [2.64, 2.64, 2.64, 2.64, 2.64, 2.64, 2.7, 2.7, 2.7, 2.7, 2.7, 2.7]}, "guest's distance from the site, Å": 0.0, "largest move of a host atom, Å": 0.1, "strain energy of the fixed cell, eV": 0.08, "atoms around the guest (x y z from it, Å)": "Ru 1.40 -0.81 -2.22; Ru 1.40 -0.81 2.22; Ru -1.40 -0.81 -2.22; Ru -1.40 -0.81 2.22; Ru 0.00 1.62 -2.22; Ru 0.00 1.62 2.22; Ru 1.39 -2.42 0.00; Ru 2.79 0.00 0.00; Ru -1.40 -2.42 0.00; Ru -1.40 2.42 0.00; Ru -2.79 0.00 0.00; Ru 1.40 2.42 0.00"}}}, "compared": {"each route's highest saddle over the guest on its lowest site, eV": {"by vacancies": {"r²SCAN": 4.25, "PBEsol": 4.53, "RPBE": 3.93, "optB86b-vdW": 4.34}}}, "run_times": ["r²SCAN relaxation of the perfect supercell, in our DFT code (96 atoms): 94 s on 16 vCPUs (AMD EPYC).", "r²SCAN single points at the full cutoff, on the fine mesh with a search for lower electronic states, and on the coarse mesh, in our DFT code (96 atoms): 882 s on 16 vCPUs (AMD EPYC).", "single points in PBEsol, RPBE, optB86b-vdW, in our DFT code (96 atoms): 190 s on 8 vCPUs (AMD EPYC).", "relaxations of a reference crystal or molecule in each functional, in our DFT code, 4 runs (2 atoms): 6 to 14 s each on 8 vCPUs (AMD EPYC).", "a search for single sites' forms with the learned potential PET-OMat-S 1.0, which only proposes structures (96 atoms): 25 s on 4 vCPUs (AMD EPYC).", "r²SCAN relaxations of one site, in our DFT code (96 atoms): 129 s on 8 vCPUs (AMD EPYC).", "r²SCAN single points at the full cutoff, on the fine mesh with a search for lower electronic states, and on the coarse mesh, in our DFT code (96 atoms): 46 s on one H100.", "single points in PBEsol, RPBE, optB86b-vdW, in our DFT code (96 atoms): 18 s on one H100."]}